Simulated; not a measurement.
{"formula": "K3Sc(PO4)2", "space_group": "P-3", "property": "orbital make-up of the electronic states", "method": {"name": "r²SCAN, with Löwdin's projections of the states", "program": "our DFT code", "known_error": "In our tests on 61 crystals, our DFT code and VASP agreed within 0.05 eV on a centre and 1 point on a share nine times in ten, but another choice of orbitals often changes a share by 10 to 60% of itself, and typically moves a centre by 0.1 eV, or by 0.3 for an early metal's d and 0.7 for a metal's p."}, "notes": ["Our DFT code projects the states on free atoms' orbitals, made orthogonal by Löwdin's method, and our own script averages over energy, so counts and shares are approximate.", "A shell's centre is the mean energy of the middle 80% of its filled states, over all its element's atoms, and its marks are the means around their 10% and 90% points. Its count includes its share of the bonds, so a formally empty shell has one too.", "What a shell has below the lowest energy that is counted, as in the 2s bands of N, O and F, is left out, so its count can be short.", "Energies are from the valence-band top, and states are counted down to −12 eV, or −17 for K 3p. A shell may have gaps between its marks, so its centre is a mean and needn't be a level. Weight in a distant band can pull a mark far out, and the centre too.", "The shares of the highest filled and the lowest empty state are means over any states that are degenerate with them. Those within 0.3 eV can differ, since a flatter band nearby can outweigh that state.", "The rest of the states lies in shells that aren't named, such as most elements' outer s, or in no orbital, as between the atoms. Most metals' empty p shells aren't projected on, so their neighbours' counts and shares take in part of that weight.", "The d shell of Sc is wide enough to take in part of the neighbours' states, so its weight in the filled states can be too high.", "The remaining notes are on the crystal's structure and ground state.", "The gap in r²SCAN is typically 20 to 30% too narrow, by our tests."], "structure": {"cell": {"a": 9.456, "c": 7.57}, "sites": [["K", "1a", 0, 0, 0], ["K", "2d", "1/3", "2/3", 0.0074], ["K", "6g", 0.0018, 0.3345, 0.2561], ["Sc", "1b", 0, 0, 0.5], ["Sc", "2d", "1/3", "2/3", 0.5321], ["P", "6g", 0.0119, 0.672, 0.273], ["O", "6g", 0.0069, 0.1832, 0.6603], ["O", "6g", 0.0657, 0.6996, 0.082], ["O", "6g", 0.1444, 0.6624, 0.3861], ["O", "6g", 0.1535, 0.4878, 0.7017]], "relaxed_in": "r²SCAN", "starting_structure": "a measured one from the Crystallography Open Database"}, "values": {"filled_shells": {"K 3p": {"electrons_per_atom": 6.0, "centre_eV": -11.33, "lower_mark_eV": -11.8, "upper_mark_eV": -11.2}, "Sc 3d": {"electrons_per_atom": 1.2, "centre_eV": -3.53, "lower_mark_eV": -6.8, "upper_mark_eV": -0.9}, "P 3p": {"electrons_per_atom": 1.1, "centre_eV": -4.72, "lower_mark_eV": -5.7, "upper_mark_eV": -2.5}, "O 2p": {"electrons_per_atom": 5.1, "centre_eV": -2.43, "lower_mark_eV": -5.8, "upper_mark_eV": -0.3}}, "shares_within_0.3_eV_of_the_valence_band_top_percent": {"O 2p": 98, "the rest": 2}, "shares_within_0.3_eV_of_the_conduction_band_bottom_percent": {"Sc 3d": 87, "O 2p": 6, "P 3p": 3, "the rest": 4}, "shares_of_the_highest_filled_state_percent": {"O 2p": 98, "Sc 3d": 1, "the rest": 1}, "shares_of_the_lowest_empty_state_percent": {"Sc 3d": 86, "P 3p": 5, "O 2p": 3, "the rest": 5}}, "ground_state": {"method": "r²SCAN", "program": "our DFT code", "energy_above_hull_meV_per_atom": 0, "magnetic_order": "none"}, "notes_on_the_results": {"notes": ["The highest energy at which K 3p holds most of the states is −11.14 eV, and the next band begins 3.15 eV above that."]}, "run_times": {"this_property": ["Our DFT code, r²SCAN single point with density of states (42 atoms, 36 k-points, 392-point k-mesh for the density of states): 75 s on 16 vCPUs (AMD EPYC)."]}}